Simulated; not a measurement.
{"formula": "Ni3(PO4)2·8H2O", "space_group": "C2/m", "property": "one free layer's structure and bands, and the energy to peel it off the crystal", "method": {"name": "r²SCAN+U+rVV10 (U = 2.4 eV on Ni), with HSE06 for the gap that is marked so", "program": "dft", "known_error": "Layers with moments or a Hubbard U are all but untested against measurement, and in our tests of r²SCAN+rVV10 on others its exfoliation energies lay within the wide scatter of measurements for three crystals and 35% under the one measurement for a fourth, the gaps of 11 monolayers were on average a fifth narrower than tunnelling spectra give on a substrate (which itself narrows them), and the ionisation energies of three dichalcogenides were within 0.15 eV of the usual values on a substrate, so that with the narrow gaps their affinities came out 0.4 to 0.6 eV too large, while wide-gap BN's ionisation energy was 1.5 eV too small. Those tests were all without HSE06."}, "notes": ["The layers touch through hydrogen atoms and may be held by hydrogen bonds, which hold none of the crystals in our tests.", "The gap is called direct or indirect in the zone of the layer's magnetic cell.", "The layer's gap and levels depend on the Hubbard U, and on the program: in our tests on three such layers, two programs' gaps differed by 0.03 to 0.5 eV.", "The layer's values leave out spin–orbit coupling.", "The free layer keeps the order of spins that it has within the crystal, and no other was tried.", "The shortest contact between the crystal's layers is H–O.", "The layer was relaxed with about 14 Å of vacuum between its images, keeping its symmetry, and wasn't tested for distortions or unstable vibrations. Its cell is converged to about 0.3% by its stress, with any steps made between relaxations in fixed cells.", "The space group and the ground state are the bulk crystal's, as are the sizes of the errors in the later notes, though their warnings about the method hold for the layer too.", "The remaining notes are on the crystal's structure and ground state.", "In our tests on oxides of divalent Mn or Ni, the gap in r²SCAN with a U was mostly too narrow, by up to 1.8 eV.", "r²SCAN+U+rVV10 can choose the wrong magnetic order, or give one to a crystal that really has none."], "caution": "Some of these results are doubtful; see the notes after them.", "structure": {"free_layer": {"layer_group_in_its_standard_setting": "p112/m", "cell": {"a": 9.23, "b": 10.009, "gamma": 104.24}, "columns": ["element", "x", "y", "height_Å", "moment_within_its_sphere_μB"], "atoms": [["Ni", 0.0, 0.5, -1.435, 1.73], ["Ni", 0.5, 0.5, -1.435, -1.73], ["Ni", 0.0, 0.0, 0.0, 1.73], ["Ni", 0.5, 0.0, 0.0, -1.73], ["Ni", 0.0, 0.5, 1.435, 1.73], ["Ni", 0.5, 0.5, 1.435, -1.73], ["H", 0.1545, 0.57, -3.703, 0.0], ["H", 0.3455, 0.43, -3.703, 0.0], ["H", 0.6545, 0.57, -3.703, 0.0], ["H", 0.8455, 0.43, -3.703, 0.0], ["H", 0.2442, 0.6299, -2.394, 0.0], ["H", 0.2557, 0.3701, -2.394, 0.0], ["H", 0.7442, 0.6299, -2.394, 0.0], ["H", 0.7558, 0.3701, -2.394, 0.0], ["H", 0.0229, 0.8148, -1.646, 0.0], ["H", 0.4771, 0.1852, -1.646, 0.0], ["H", 0.5229, 0.8148, -1.646, 0.0], ["H", 0.9771, 0.1852, -1.646, 0.0], ["H", 0.1824, 0.881, -1.131, 0.0], ["H", 0.3176, 0.1191, -1.131, 0.0], ["H", 0.6824, 0.881, -1.131, 0.0], ["H", 0.8176, 0.1191, -1.131, 0.0], ["H", 0.1824, 0.881, 1.131, 0.0], ["H", 0.3176, 0.1191, 1.131, 0.0], ["H", 0.6824, 0.881, 1.131, 0.0], ["H", 0.8176, 0.1191, 1.131, 0.0], ["H", 0.0229, 0.8148, 1.646, 0.0], ["H", 0.4771, 0.1852, 1.646, 0.0], ["H", 0.5229, 0.8148, 1.646, 0.0], ["H", 0.9771, 0.1852, 1.646, 0.0], ["H", 0.2442, 0.6299, 2.394, 0.0], ["H", 0.2557, 0.3701, 2.394, 0.0], ["H", 0.7442, 0.6299, 2.394, 0.0], ["H", 0.7558, 0.3701, 2.394, 0.0], ["H", 0.1545, 0.57, 3.703, 0.0], ["H", 0.3455, 0.43, 3.703, 0.0], ["H", 0.6545, 0.57, 3.703, 0.0], ["H", 0.8455, 0.43, 3.703, 0.0], ["P", 0.1956, 0.3147, 0.0, 0.0], ["P", 0.3044, 0.6853, 0.0, 0.0], ["P", 0.6956, 0.3147, 0.0, 0.0], ["P", 0.8044, 0.6853, 0.0, 0.0], ["O", 0.1444, 0.6121, -2.857, 0.01], ["O", 0.3556, 0.3879, -2.857, -0.01], ["O", 0.6444, 0.6121, -2.857, -0.01], ["O", 0.8556, 0.3879, -2.857, 0.01], ["O", 0.0929, 0.904, -1.498, 0.02], ["O", 0.4071, 0.096, -1.498, -0.02], ["O", 0.5929, 0.904, -1.498, -0.02], ["O", 0.9071, 0.096, -1.498, 0.02], ["O", 0.1216, 0.351, -1.299, 0.03], ["O", 0.3784, 0.649, -1.299, -0.03], ["O", 0.6216, 0.351, -1.299, -0.03], ["O", 0.8784, 0.649, -1.299, 0.03], ["O", 0.1375, 0.6067, 0.0, 0.05], ["O", 0.1875, 0.1597, 0.0, 0.03], ["O", 0.3125, 0.8403, 0.0, -0.03], ["O", 0.3625, 0.3933, 0.0, -0.05], ["O", 0.6375, 0.6067, 0.0, -0.05], ["O", 0.6875, 0.1597, 0.0, -0.03], ["O", 0.8125, 0.8403, 0.0, 0.03], ["O", 0.8625, 0.3933, 0.0, 0.05], ["O", 0.1216, 0.351, 1.299, 0.03], ["O", 0.3784, 0.649, 1.299, -0.03], ["O", 0.6216, 0.351, 1.299, -0.03], ["O", 0.8784, 0.649, 1.299, 0.03], ["O", 0.0929, 0.904, 1.498, 0.02], ["O", 0.4071, 0.096, 1.498, -0.02], ["O", 0.5929, 0.904, 1.498, -0.02], ["O", 0.9071, 0.096, 1.498, 0.02], ["O", 0.1444, 0.6121, 2.857, 0.01], ["O", 0.3556, 0.3879, 2.857, -0.01], ["O", 0.6444, 0.6121, 2.857, -0.01], ["O", 0.8556, 0.3879, 2.857, 0.01]], "relaxed_in": "r²SCAN+U+rVV10 (U = 2.4 eV on Ni)"}, "bulk_crystal": {"cell": {"a": 9.88, "b": 12.878, "c": 4.61, "beta": 104.67}, "sites": [["Ni", "2a", 0, 0, 0], ["Ni", "4g", 0, 0.3871, 0], ["H", "8j", 0.0365, 0.2162, 0.2765], ["H", "8j", 0.1248, 0.0824, 0.6389], ["H", "8j", 0.1287, 0.3018, 0.4839], ["H", "8j", 0.1887, 0.1298, 0.9592], ["P", "4i", 0.3141, 0, 0.3841], ["O", "4i", 0.1557, 0, 0.3818], ["O", "4i", 0.3967, 0, 0.7154], ["O", "8j", 0.0985, 0.1166, 0.8102], ["O", "8j", 0.1031, 0.2727, 0.2798], ["O", "8j", 0.1572, 0.3995, 0.7724]], "relaxed_in": "r²SCAN+U+rVV10 (U = 2.4 eV on Ni)", "starting_structure": "a measured one from the Crystallography Open Database"}}, "values": {"exfoliation_energy_meV_per_Å2": 54.5, "exfoliation_energy_meV_per_atom": 65, "layer_band_gap_eV": 4.05, "layer_gap_is_direct": true, "layer_valence_top_at": "Γ", "layer_conduction_bottom_at": "Γ", "layer_band_gap_hse06_eV": 4.69, "layer_ionisation_energy_eV": 5.16, "layer_electron_affinity_eV": 1.11, "layer_magnetic_order": "antiferromagnetic", "layer_thickness_between_outermost_nuclei_Å": 7.41, "layer_strain_when_freed_percent": {"least": 0.1, "greatest": 1.5}, "layer_spacing_in_the_crystal_Å": 6.44, "shortest_contact_between_layers_Å": 1.82}, "ground_state": {"method": "r²SCAN+U+rVV10", "program": "dft", "energy_above_hull_meV_per_atom": 0, "magnetic_order": "antiferromagnetic"}, "notes_on_the_results": {"notes": ["Where the edges lie is less sure than the gap, since other valleys may come close.", "In HSE06, by the DFT code, at the same positions and without spin–orbit coupling, the layer's gap is 4.69 eV. The crystal's gap in HSE06 is 5.64 eV.", "The lowest empty level lies so near the vacuum's that it may be a diffuse state, which spreads out from the layer's faces. Its depth, and so the gap and the affinity, can depend much on the functional.", "The cell given is the layer's magnetic one, with 2 times the area of its chemical cell."]}, "run_times": {"this_property": ["r²SCAN+U+rVV10 single point, 8 runs (74 atoms, spin-polarised): from 22 s (9 k-points, cell with vacuum) to 43 s (45 k-points) on 16 vCPUs (AMD EPYC), summing to 4.3 min.", "r²SCAN+U+rVV10 relaxation in a fixed cell, 6 runs (74 atoms, spin-polarised): from 44 s (9 k-points, cell with vacuum, 6 steps) to 99 s (9 k-points, cell with vacuum, 9 steps) on 16 vCPUs (AMD EPYC), summing to 6.3 min.", "r²SCAN+U+rVV10 single point with band energies, 2 runs (74 atoms, 9 k-points, spin-polarised, cell with vacuum): 52 s (bands at 10 k-points) and 2.2 min (bands at 46 k-points) on 16 vCPUs (AMD EPYC).", "HSE06 single point with band energies, 2 runs (74 atoms, bands at 2 k-points, spin-polarised): 60 s (12 k-points) and 2.4 min (4 k-points, cell with vacuum) on 32 vCPUs (AMD EPYC).", "Together these used 5.4 vCPU-hours."]}}